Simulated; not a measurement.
{"formula": "AgZn3Al2", "space_group": "Pmc2_1", "property": "orbital make-up of the electronic states", "method": {"name": "r²SCAN, with Löwdin's projections of the states", "program": "our DFT code", "known_error": "In our tests on 61 crystals, our DFT code and VASP agreed within 0.05 eV on a centre and 1 point on a share nine times in ten, but another choice of orbitals often changes a share by 10 to 60% of itself, and typically moves a centre by 0.1 eV, or by 0.3 for an early metal's d and 0.7 for a metal's p."}, "notes": ["Our DFT code projects the states on free atoms' orbitals, made orthogonal by Löwdin's method, and our own script averages over energy, so counts and shares are approximate.", "A shell's centre is the mean energy of the middle 80% of its filled states, over all its element's atoms, and its marks are the means around their 10% and 90% points. Its count includes its share of the bonds, so a formally empty shell has one too.", "In our tests against measurement (in arXiv:1505.05245 and arXiv:2007.11150), r²SCAN put the d states of Zn and Cd 1.6 to 3.2 eV too high.", "Energies are from the Fermi level, and states are counted down to −12 eV, or −17 for Zn 3d and Al 3p. A shell may have gaps between its marks, so its centre is a mean and needn't be a level. Weight in a distant band can pull a mark far out, and the centre too.", "Densities of states are of both spins, and are converged to about 5%, except beside narrow peaks and in dips. Those at the Fermi level are averaged over about 0.1 eV, so beside a steep edge they take in its tail."], "caution": "Some of these results are doubtful; see the notes after them.", "values": {"filled_shells": {"Ag 4d": {"electrons_per_atom": 9.8, "centre_eV": -5.95, "lower_mark_eV": -7.3, "upper_mark_eV": -4.7}, "Zn 3d": {"electrons_per_atom": 10.0, "centre_eV": -8.12, "lower_mark_eV": -8.5, "upper_mark_eV": -7.5}, "Al 3p": {"electrons_per_atom": 2.9, "centre_eV": -4.45, "lower_mark_eV": -8.8, "upper_mark_eV": -1.0}}, "states_at_the_fermi_level_per_eV_per_atom": 0.29, "mean_states_per_eV_per_atom_in_ranges_from_the_fermi_level": {"−1.5 to 0 eV": 0.25, "−0.3 to 0 eV": 0.26, "0 to 0.3 eV": 0.29, "0 to 1.5 eV": 0.34}, "shares_at_the_fermi_level_percent": {"Al 3p": 32, "Ag 4d": 3, "Zn 3d": 2, "the rest": 62}, "states_at_the_fermi_level_per_eV_per_atom_of_its_element": {"Ag 4d": 0.061, "Zn 3d": 0.011, "Al 3p": 0.29}}, "structure": {"cell": {"a": 4.705, "b": 7.993, "c": 4.929}, "sites": [["Ag", "2a", 0, 0.0902, 0], ["Zn", "2a", 0, 0.4228, 0.0057], ["Zn", "2b", 0.5, 0.0835, 0.6593], ["Zn", "2b", 0.5, 0.2519, 0.1499], ["Al", "2a", 0, 0.2498, 0.4958], ["Al", "2b", 0.5, 0.4179, 0.649]], "relaxed_in": "r²SCAN", "starting_structure": "a calculated one from the Alexandria database"}, "ground_state": {"method": "r²SCAN", "program": "our DFT code", "energy_above_hull_meV_per_atom": 65, "magnetic_order": "none"}, "notes_on_the_results": {"notes": ["Within 1.5 eV of the Fermi level the density of states, per eV and atom and averaged over about 0.1 eV, is highest (0.38) at +0.95 eV. Within 1.5 eV of the Fermi level it is lowest (0.20) at −0.70 eV.", "The rest of the states lies in shells that aren't named, such as most elements' outer s, or in no orbital, as between the atoms. At the Fermi level it is so large that the named shells are a poor description. Most metals' empty p shells aren't projected on, so their neighbours' counts and shares take in part of that weight."]}, "run_times": {"this_property": ["Our DFT code, r²SCAN single point with density of states (12 atoms, 280 k-points, 1,638-point k-mesh for the density of states): 69 s on 16 vCPUs (Intel Xeon)."]}}